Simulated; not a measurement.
{"formula": "K4I3Cl", "space_group": "Cmmm", "property": "spin–orbit splittings at the band edges", "method": {"name": "r²SCAN with spin–orbit coupling", "program": "dft", "known_error": "In our tests on 11 semiconductors with no atom heavier than tellurium, r²SCAN's split-off energies were typically 5% under the measured ones (in Carrier and Wei, arXiv:cond-mat/0403409), while its gaps are usually too narrow, and its spin splittings have had only one test against measurement (Sakano et al., arXiv:1205.3005)."}, "notes": ["The bands, and so the gap, were made self-consistent with spin–orbit coupling, with no atom moved.", "The crystal has an inversion, which with time reversal keeps every level twofold, so no band's spins are split.", "The remaining notes are on the crystal's structure and ground state.", "The gap of a halide in r²SCAN+rVV10 is typically 25 to 35% too narrow, by our tests.", "With spin–orbit coupling a gap in r²SCAN+rVV10 is usually too narrow, so it needn't be nearer the real one than the gap without."], "values": {"r²SCAN_gap_without_the_coupling_eV": 4.46, "r²SCAN_gap_with_the_coupling_eV": 4.2, "valence_top_at": "Γ", "conduction_bottom_at": "Γ", "valence_spin_splitting_meV": 0, "valence_spin_splitting_coefficient_α_eV_Å": 0, "conduction_spin_splitting_meV": 0, "conduction_spin_splitting_coefficient_α_eV_Å": 0}, "structure": {"cell": {"a": 9.673, "b": 13.651, "c": 4.823}, "sites": [["K", "4g", 0.2306, 0, 0], ["K", "4j", 0, 0.2387, 0.5], ["I", "2c", 0.5, 0, 0.5], ["I", "4e", 0.25, 0.25, 0], ["Cl", "2d", 0, 0, 0.5]], "relaxed_in": "r²SCAN+rVV10", "starting_structure": "a calculated one from the Alexandria database"}, "ground_state": {"method": "r²SCAN+rVV10", "program": "dft", "energy_above_hull_meV_per_atom": 22, "magnetic_order": "none"}, "notes_on_the_results": {"notes": ["Without the coupling, the valence edge at Γ has three levels within 188 meV. With it, the second pair of levels there lies 139 meV lower than the first, and the third 500 meV lower. The closest fit to one threefold level has a split-off energy of 409 meV. That doesn't count as a value, since without the coupling another level lies 403 meV lower, and the coupling here may be strong enough to mingle the two.", "Without the coupling, the conduction edge isn't a threefold level that lies clear of the other bands, so it gets no split-off energy."]}, "run_times": {"this_property": ["r²SCAN single point, 2 runs (8 atoms): 5 s (32 k-points) and 8 s (120 k-points) on 4 vCPUs (AMD EPYC).", "r²SCAN single point with band energies, 2 runs (8 atoms, 32 k-points): 5 s (bands at 4 k-points) and 12 s (bands at 64 k-points) on 4 vCPUs (AMD EPYC).", "r²SCAN+SOC single point with band energies (8 atoms, 32 k-points, with a search for the band edges over many further k-points): 12 s on 16 vCPUs (Intel Xeon).", "Together these used 5.2 vCPU-minutes."]}}